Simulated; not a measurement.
{"formula": "Ag2CoScF7", "space_group": "Imma", "property": "Raman spectrum", "method": {"name": "harmonic modes at Γ, from force constants by displacements in r²SCAN+U", "program": "The DFT code, with our own scripts for the modes and their symmetries", "known_error": "In our tests on 11 magnets with a gap, ten of them with a U, half of 62 measured Raman lines were met within 1.2%, and nine in ten within 3.8%."}, "notes": ["Only a few kinds of bond are examined in naming a mode's motion, so it may also stretch others.", "Scattering by magnons is left out.", "A negative frequency is an imaginary one.", "Wavevectors q are in the reciprocal axes of the conventional cell. After ≡ comes the shortest equivalent one.", "The remaining notes are on the crystal's structure and ground state.", "In our tests on five chlorides and bromides, the gap in r²SCAN with a U was up to 1.5 eV too narrow. We have tested no fluoride, whose gap may be several eV too narrow.", "r²SCAN+U can choose the wrong magnetic order, or give one to a crystal that really has none."], "caution": "Some of these results are doubtful; see the notes after them.", "values": {"lines_allowed_by_symmetry": 21, "strongest_line_cm-1": null, "strongest_line_percent_of_area": null, "strongest_line_efficiency_1e-9_per_cm_per_sr": null, "total_efficiency_1e-9_per_cm_per_sr": null, "lines": [{"frequency_cm-1": -25, "symmetry": "B1g", "kinetic_energy_and_motion": "F 100%"}, {"frequency_cm-1": 85, "symmetry": "B3g", "kinetic_energy_and_motion": "F 100%"}, {"frequency_cm-1": 107, "symmetry": "B3g", "kinetic_energy_and_motion": "F 100%"}, {"frequency_cm-1": 125, "symmetry": "B2g", "kinetic_energy_and_motion": "F 100%"}, {"frequency_cm-1": 137, "symmetry": "Ag", "kinetic_energy_and_motion": "F 100%"}, {"frequency_cm-1": 142, "symmetry": "B1g", "kinetic_energy_and_motion": "F 100%"}, {"frequency_cm-1": 178, "symmetry": "Ag", "kinetic_energy_and_motion": "F 100%"}, {"frequency_cm-1": 181, "symmetry": "B2g", "kinetic_energy_and_motion": "F 100%"}, {"frequency_cm-1": 191, "symmetry": "B3g", "kinetic_energy_and_motion": "F 100%"}, {"frequency_cm-1": 195, "symmetry": "B1g", "kinetic_energy_and_motion": "F 100%"}, {"frequency_cm-1": 266, "symmetry": "B2g", "kinetic_energy_and_motion": "F 100%"}, {"frequency_cm-1": 272, "symmetry": "Ag", "kinetic_energy_and_motion": "F 100%"}, {"frequency_cm-1": 277, "symmetry": "B3g", "kinetic_energy_and_motion": "F 100%"}, {"frequency_cm-1": 283, "symmetry": "Ag", "kinetic_energy_and_motion": "F 100%"}, {"frequency_cm-1": 377, "symmetry": "B3g", "kinetic_energy_and_motion": "F 100%; stretches Sc–F"}, {"frequency_cm-1": 390, "symmetry": "B2g", "kinetic_energy_and_motion": "F 100%; stretches Co–F"}, {"frequency_cm-1": 394, "symmetry": "Ag", "kinetic_energy_and_motion": "F 100%; stretches Sc–F"}, {"frequency_cm-1": 416, "symmetry": "B1g", "kinetic_energy_and_motion": "F 100%; stretches Sc–F and Co–F"}, {"frequency_cm-1": 525, "symmetry": "B3g", "kinetic_energy_and_motion": "F 100%; stretches Sc–F and Co–F"}, {"frequency_cm-1": 535, "symmetry": "B2g", "kinetic_energy_and_motion": "F 100%; stretches Co–F"}, {"frequency_cm-1": 553, "symmetry": "Ag", "kinetic_energy_and_motion": "F 100%; stretches Sc–F and Co–F"}], "optical_modes_by_where_symmetry_allows_them": {"Raman": "6Ag + 4B1g + 5B2g + 6B3g", "infrared": "13B1u + 11B2u + 10B3u", "neither Raman nor infrared": "8Au"}}, "structure": {"cell": {"a": 7.486, "b": 10.544, "c": 7.804}, "sites": [["Ag", "4a", 0, 0, 0], ["Ag", "4c", 0.25, 0.25, 0.25], ["Co", "4d", 0.25, 0.25, 0.75], ["Sc", "4b", 0, 0, 0.5], ["F", "4e", 0, 0.25, 0.8369], ["F", "8h", 0, 0.0941, 0.271], ["F", "16j", 0.1982, 0.1186, 0.5646]], "relaxed_in": "r²SCAN+U (U = 2.3 eV on Co)", "starting_structure": "a calculated one from the Materials Cloud three-dimensional crystals database, as copied in the data set Massive Atomic Diversity"}, "ground_state": {"method": "r²SCAN+U", "program": "dft", "energy_above_hull_meV_per_atom": 19, "magnetic_order": "antiferromagnetic"}, "notes_on_the_results": {"notes": ["The lines' areas aren't calculated. The DFT code gives a magnet's only in a GGA, and in PBEsol without a U this one has no gap, or almost none.", "The lowest frequency is too near zero to tell whether the crystal would distort, since for such a vibration a real one under 29 cm⁻¹ can't be told from an imaginary one.", "An imaginary mode, B2u at 15i cm⁻¹, isn't Raman-active, and so isn't among the lines.", "Its harmonic spectrum, by frozen waves, has a mode of 32i cm⁻¹ at the zone-boundary point q = (0, 0, 1) ≡ (0, 1, 0), so the crystal may distort at 0 K, and all of this is for the undistorted structure."]}, "run_times": {"this_property": ["r²SCAN+U finite-difference Γ-point phonons with their ground state (22 atoms, 48 k-points, spin-polarised): 57 min on 16 vCPUs (AMD EPYC).", "PBEsol single point (22 atoms, 3×3×3 k-mesh, spin-polarised): 16 s on 4 vCPUs (AMD EPYC).", "Together these used 15 vCPU-hours."]}}